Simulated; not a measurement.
{"formula": "BeO", "space_group": "P4_2/mnm", "property": "phonon-limited carrier mobility", "of": {"carriers": "holes"}, "method": {"name": "Iterated Boltzmann equation with all phonons and electron–phonon matrix elements in PBEsol at the structure given, dipoles and quadrupoles included, on bands that our own script fitted to HSE06's, with spin–orbit coupling in the bands but not in the permittivities", "program": "ABINIT 10.8.3, and our DFT code for HSE06's bands", "known_error": "It leaves out defects, dopants, polarons and two-phonon scattering, and in our tests ten mobilities of crystals without oxygen came out 0.7 to 3.2 times those measured, and those of KTaO₃'s and anatase's electrons, which lie in bands of d states, five and eight times."}, "notes": ["The conductivity mass is the harmonic mean over three axes.", "Values without an axis are means over directions.", "The acoustic phonons' share is that of the resistivity's mean over directions, on the coarser mesh of wavevectors.", "The remaining notes are on the crystal's structure and ground state.", "A real form can lie above another if it is made at high pressure or temperature. DFT can also misrank two forms, as r²SCAN puts rutile above anatase, and hcp Co above bcc.", "The gap in r²SCAN is typically 20 to 30% too narrow, by our tests."], "caution": "Some of these results are doubtful; see the notes after them.", "structure": {"cell": {"a": 4.604, "c": 2.683}, "sites": [["Be", "4f", 0.1733, 0.1733, 0], ["O", "4g", 0.1888, 0.8112, 0]], "relaxed_in": "r²SCAN", "starting_structure": "a calculated one from the Materials Project"}, "values": {"drift_mobility_300K_cm2_per_V_s": 88, "drift_mobility_by_axis_300K_cm2_per_V_s": {"a": 110, "c": 52}, "weighted_mobility_300K_cm2_per_V_s": 600, "diffusion_coefficient_300K_cm2_per_s": 2.3, "momentum_relaxation_time_300K_fs": 84, "acoustic_branches_share_of_resistance_to_nearest_5_percent": 10, "conductivity_mass_300K_in_electron_masses": 1.7, "conductivity_mass_by_axis_300K_in_electron_masses": {"a": 1.4, "c": 2.9}, "density_of_states_mass_of_all_valleys_300K_in_electron_masses": 3.6, "effective_density_of_states_300K_1e19_per_cm3": 17, "modelled_seebeck_coefficient_at_1e18_per_cm3_300K_microvolt_per_K": 580, "modelled_highest_power_factor_300K_microwatt_per_cm_K2": 45, "electronic_permittivity": 2.8, "static_permittivity": 6.8, "highest_phonon_energy_meV": 144}, "ground_state": {"method": "r²SCAN", "program": "our DFT code", "energy_above_hull_meV_per_atom": 15, "magnetic_order": "none"}, "notes_on_the_results": {"notes": ["The power factor isn't converged with the carriers' mesh of wavevectors.", "The holes lie in four valleys near k = (0.08, 0.08, 0) in the cell's reciprocal vectors. The valleys' places and number are PBEsol's.", "The permittivities are PBEsol's, with its gap widened by 1.96 eV, as much as HSE06 widens it between PBEsol's edges. 1/ε∞ − 1/ε₀, together with the polar phonons' energy, sets how strongly those of long wavelength scatter. At shorter wavelengths the scattering keeps more of PBEsol's own screening.", "The Seebeck coefficient and the power factor are from a model with these carriers alone, in which the conductivity is a power of the energy, fitted to the Boltzmann equation's solution. The power factor is the highest within the doping that the model covers, at about 10²⁰ per cm³. The model leaves out scattering by dopants, screening by their carriers, and phonon drag. In our tests on 19 samples of seven crystals, within the doping that it covers, it gave 0.3 to 1.4 times the measured Seebeck coefficients, and typically 0.8 times. It gave 1.2 to 6 times four measured power factors. Whether a crystal with so wide a gap can be doped that far isn't calculated. With a third as many wavevectors the power factor is 27% higher, so it isn't converged. On that mesh the mobility changes the other way, so the difference comes from the model's fitted exponent or the density-of-states mass.", "With PBEsol's own bands (conductivity mass 1.8 mₑ) and electronic permittivity (3.0), the mobility would be about the same. With a third as many wavevectors for the carriers, the mobility is 16% lower, so a finer mesh would probably raise it further. That is for the mean. The coarser mesh gives 82 in the basal plane and 58 along c.", "The remaining notes are on the crystal's structure and ground state.", "The crystal lies 15 meV per atom above another structure of this formula, a measured one (COD 9008861) in space group P6_3mc."]}, "run_times": {"this_property": ["ABINIT, PBEsol search for band valleys with its ground state (8 atoms, bands with spin–orbit coupling): 4.7 min on 32 vCPUs (Intel Xeon).", "ABINIT, PBEsol DFPT electron–phonon coupling with its ground state and iterative Boltzmann mobilities (8 atoms, 96-point q-mesh, k-meshes up to 20×20×30 near the band edge, bands with spin–orbit coupling): 59 min on 60 vCPUs (AMD EPYC)."]}}